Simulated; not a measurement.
{"formula": "TlIO4", "space_group": "I4_1/a", "property": "orbital make-up of the electronic states", "method": {"name": "r²SCAN, with Löwdin's projections of the states", "program": "our DFT code", "known_error": "In our tests on 61 crystals, our DFT code and VASP agreed within 0.05 eV on a centre and 1 point on a share nine times in ten, but another choice of orbitals often changes a share by 10 to 60% of itself, and typically moves a centre by 0.1 eV, or by 0.3 for an early metal's d and 0.7 for a metal's p."}, "notes": ["Our DFT code projects the states on free atoms' orbitals, made orthogonal by Löwdin's method, and our own script averages over energy, so counts and shares are approximate.", "A shell's centre is the mean energy of the middle 80% of its filled states, over all its element's atoms, and its marks are the means around their 10% and 90% points. Its count includes its share of the bonds, so a formally empty shell has one too.", "What a shell has below the lowest energy that is counted, as in the 2s bands of N, O and F, is left out, so its count can be short.", "Energies are from the valence-band top, and states are counted down to −12 eV, or −17 for Tl 6s. A shell may have gaps between its marks, so its centre is a mean and needn't be a level. Weight in a distant band can pull a mark far out, and the centre too.", "The shares of the highest filled and the lowest empty state are means over any states that are degenerate with them. Those within 0.3 eV can differ, since a flatter band nearby can outweigh that state.", "The rest of the states lies in shells that aren't named, such as most elements' outer s, or in no orbital, as between the atoms.", "These states are calculated without spin–orbit coupling, which would split I 5p and Tl 6p.", "The remaining notes are on the crystal's structure and ground state.", "The gap in r²SCAN is typically 20 to 30% too narrow, by our tests."], "values": {"filled_shells": {"Tl 6s": {"electrons_per_atom": 1.9, "centre_eV": -1.82, "lower_mark_eV": -4.6, "upper_mark_eV": -0.1}, "Tl 6p": {"electrons_per_atom": 0.5, "centre_eV": -3.31, "lower_mark_eV": -7.0, "upper_mark_eV": -1.4}, "I 5p": {"electrons_per_atom": 1.6, "centre_eV": -5.56, "lower_mark_eV": -6.0, "upper_mark_eV": -3.8}, "O 2p": {"electrons_per_atom": 4.8, "centre_eV": -2.52, "lower_mark_eV": -5.9, "upper_mark_eV": -1.1}}, "shares_within_0.3_eV_of_the_valence_band_top_percent": {"O 2p": 48, "Tl 6s": 47, "I 5p": 1, "Tl 6p": 1, "the rest": 3}, "shares_within_0.3_eV_of_the_conduction_band_bottom_percent": {"O 2p": 48, "Tl 6p": 18, "Tl 6s": 2, "the rest": 32}, "shares_of_the_highest_filled_state_percent": {"Tl 6s": 49, "O 2p": 48, "the rest": 2}, "shares_of_the_lowest_empty_state_percent": {"O 2p": 45, "Tl 6p": 23, "I 5p": 1, "the rest": 31}}, "structure": {"origin_choice": 2, "cell": {"a": 5.906, "c": 12.682}, "sites": [["Tl", "4a", 0, 0.25, 0.125], ["I", "4b", 0, 0.25, 0.625], ["O", "16f", 0.1291, 0.0372, 0.7043]], "relaxed_in": "r²SCAN", "starting_structure": "a calculated one from the Materials Project"}, "ground_state": {"method": "r²SCAN", "program": "our DFT code", "energy_above_hull_meV_per_atom": 140, "magnetic_order": "none"}, "run_times": {"this_property": ["Our DFT code, r²SCAN single point with density of states (12 atoms, 5×5×5 k-mesh, 11×11×11 k-mesh for the density of states): 14 s on 16 vCPUs (AMD EPYC)."]}}